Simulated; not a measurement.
{"formula": "GaV2O6", "space_group": "P4_2nm", "property": "band gap and magnetic moments under pressure", "method": {"name": "r²SCAN+U (U = 1 eV on V), from cells of slightly less and more volume with the shape and atoms relaxed, at 0 K", "program": "dft", "known_error": "In our tests of r²SCAN on nine mostly stiff crystals without moments, the gap's dE/d ln V was on average 1.0 eV from the measured one and its dE/dP 7 meV per GPa, though a soft crystal's error per GPa can be many times that, and those tests say nothing of a magnet's slopes."}, "notes": ["The remaining notes are on the crystal's structure and ground state.", "r²SCAN+U can choose the wrong magnetic order, or give one to a crystal that really has none.", "A U can give moments to a compound with one d electron that really has none, as it does the metal SrVO₃, and VO₂, whose ions really pair.", "With a U, an order of the d orbitals can distort a crystal far more than it really does."], "caution": "Some of these results are doubtful; see the notes after them.", "values": {"gap_slope_with_pressure_meV_per_GPa": -7.2, "gap_slope_with_log_volume_eV": 1.63, "least_direct_gap_slope_with_log_volume_eV": 2.12, "log_moment_slope_with_log_volume": 0.73, "hydrostatic_bulk_modulus_GPa": 228}, "structure": {"cell": {"a": 4.475, "c": 8.791}, "sites": [["Ga", "2a", 0, 0, 0], ["V", "2a", 0, 0, 0.3309], ["V", "2a", 0, 0, 0.6581], ["O", "4c", 0.1935, 0.1935, 0.5122], ["O", "4c", 0.2034, 0.2034, 0.8328], ["O", "4c", 0.2041, 0.2041, 0.1724]], "relaxed_in": "r²SCAN+U (U = 1 eV on V)", "starting_structure": "a calculated one from the Alexandria database"}, "ground_state": {"method": "r²SCAN+U", "program": "dft", "energy_above_hull_meV_per_atom": 60, "band_gap_eV": 1.1, "magnetic_order": "antiferromagnetic", "kind_of_order_is_decided_in_this_method": false}, "notes_on_the_results": {"notes": ["With 2% less and more volume (steps of 0.02 in ln V), and the shape and atoms relaxed, in the same magnetic order, the pressure changes by +4.82 and −4.31 GPa, which is a bulk modulus of 228 GPa. Each 1% of volume changes a by 0.34% and c by 0.31%.", "The r²SCAN+U gap changes by −33 meV when squeezed and by +33 meV when stretched, so dE/d ln V is 1.63 eV and dE/dP is −7.2 meV per GPa.", "The least direct gap changes by −44 meV when squeezed and by +41 meV when stretched, so its dE/d ln V is 2.12 eV and its dE/dP is −9.3 meV per GPa.", "The integral of the spin density's size, which is 0.14 μB per atom, changes by −1.42% when squeezed and by +1.50% when stretched, so d ln m/d ln V is 0.73.", "A small strain leads to a lower energy, so the structure may be unstable, and these results are for it with its symmetry kept.", "The remaining notes are on the crystal's structure and ground state.", "The crystal's relaxation began in space group P4_2/mnm with 18 atoms in the primitive cell, and didn't keep that symmetry.", "The magnetic order is undecided, since the lowest states are too close to rank with confidence.", "The gap depends on the order: in r²SCAN+U and on the same k-points, another state, with a net moment of 1.0 μB per formula unit, has a gap that is 0.38 eV narrower."]}, "run_times": {"this_property": ["r²SCAN+U relaxation in a fixed cell, 5 runs (36 atoms, 147 k-points, spin-polarised): from 47 s (5 steps) to 65 s (7 steps) on 16 vCPUs (AMD EPYC), summing to 4.7 min.", "r²SCAN+U single point with band energies, 3 runs (36 atoms, 147 k-points, bands at 34 k-points, spin-polarised): 25 to 37 s each on 16 vCPUs (AMD EPYC), summing to 89 s.", "Together these used 99 vCPU-minutes."]}}